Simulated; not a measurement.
{"formula": "Na2Ni(SeO4)2·2H2O", "space_group": "P-1", "property": "lattice thermal conductivity", "of": {"temperature_K": 600}, "method": {"name": "the phonons' Boltzmann equation with three-phonon, four-phonon and isotope scattering but none by spins, and wave-like tunnelling between branches, on forces from r²SCAN+U", "program": "The DFT code, phono3py 4.13 and FourPhonon 1.3, with our own scripts for the force constants", "known_error": "In our tests near 300 K, some in PBEsol, crystals that were too anharmonic for this method or had imaginary modes came out at 0.3 to 4 times the measured value."}, "notes": ["The forces are those of the antiferromagnetic state that was calculated, at 0 K. Heat that the spins carry is left out, and so is their scattering of phonons. That scattering would lower the lattice's part, above all where the spins are disordered. In our test at 300 K, MnF₂, MnO and MnTe, and NiO and Fe₂O₃ with a U, came out at 0.7 to 1.4 times their measured conductivities, but Cr₂O₃ at 3.4 times.", "An element's sites are numbered in the order in which the structure lists them.", "Wavevectors q are in the reciprocal axes of the conventional cell.", "The remaining notes are on the crystal's structure and ground state.", "In our tests on oxides of divalent Mn or Ni, the gap in r²SCAN with a U was mostly too narrow, by up to 1.8 eV.", "r²SCAN+U can choose the wrong magnetic order, or give one to a crystal that really has none."], "caution": "Some of these results are doubtful; see the notes after them.", "structure": {"cell": {"a": 5.49, "b": 5.918, "c": 7.148, "alpha": 108.65, "beta": 98.62, "gamma": 107.43}, "sites": [["Na", "2i", 0.3408, 0.7164, 0.2499], ["Ni", "1a", 0, 0, 0], ["H", "2i", 0.0835, 0.1523, 0.7053], ["H", "2i", 0.1385, 0.1245, 0.3886], ["Se", "2i", 0.3313, 0.669, 0.761], ["O", "2i", 0.0704, 0.9602, 0.2699], ["O", "2i", 0.0819, 0.6661, 0.8685], ["O", "2i", 0.2849, 0.367, 0.6285], ["O", "2i", 0.3504, 0.834, 0.617], ["O", "2i", 0.3956, 0.226, 0.0494]], "relaxed_in": "r²SCAN+U (U = 2.4 eV on Ni)", "starting_structure": "a measured one from the Crystallography Open Database"}, "values": {"conductivity_W_per_m_K": null}, "ground_state": {"method": "r²SCAN+U", "program": "dft", "energy_above_hull_meV_per_atom": 0, "magnetic_order": "antiferromagnetic"}, "notes_on_the_results": {"notes": ["The conductivity isn't settled, since the calculation gives its phonons a mean width of 15.8% of their frequencies, counting none as over 100%, which is too wide for the method, whose limit is 8%. That width may be the method's error, since the crystal has stiff bonds, with phonons up to 3460 cm⁻¹, and where such bonds swing, as in a molecular ion, this method can overstate four-phonon scattering. Without four-phonon scattering, whose calculated rates are unsure once they are so high, the mean width would be 5.1%. The fitted force constants give no imaginary phonon.", "The solution itself came to 1.53 W/(m K), as a mean over directions. That and the figures below may be far off, and count as no values. In our tests, crystals that were too anharmonic mostly came out at 0.4 to 0.9 times their measured conductivities, but CuI at 4 times. The force constants were fitted to the forces in 70 randomly displaced supercells, with Born charges found by perturbation theory with PBEsol+U, on the crystal as relaxed in that, with a U of 6.2 eV on Ni.", "By direction, the solution came to 1.69 W/(m K) along a, 1.53 along b and 1.16 along c, and its principal values are 1.06, 1.66 and 1.85. The lowest lies 24° from c.", "The heat capacity is 3.18 MJ/(m³ K). In displacements as large as classical thermal motion's, the cubic forces are 26% of the harmonic ones. The strongest bonds set that figure, which says little of a loosely held atom. Over all the modes, most of which carry little heat, the phonons' widths are on average 15.8% of their frequencies, and would be 5.1% without four-phonon scattering. Four-phonon collisions make 32% of the scattering of those that carry the heat.", "Half of the heat is carried by phonons below 58 cm⁻¹, and nine tenths below 168, in a spectrum that reaches 3460 and whose widest gap runs from 1705 to 3300. Half is carried by free paths of over 5.2 nm, in modes that hold 0.75% of the heat capacity. Half is carried by phonons that are faster than 2.7 km/s, and half by those that live longer than 1.8 ps. These medians follow whichever modes still carry the heat, so more scattering can raise them.", "By frequency, in steps of 50 cm⁻¹ from zero, the shares of the heat are 39, 45, 5, 3, 2 and 1%, with 5% above 300. By branch, counted from the lowest at each wavevector, the first 6 carry 28, 29, 24, 2, 1 and 1%, and the other 51 together 14%.", "These are the 8 modes with the largest shares of the heat on this mesh of 343 wavevectors, each with its number of equivalent wavevectors, its frequency, speed and lifetime, and their joint share: branch 3 at q = (1/7, 0, −1/7), ×2, 50 cm⁻¹, 5.2 km/s, 3.3 ps, 2.7%; branch 1 at q = (1/7, −1/7, 0), ×2, 24 cm⁻¹, 2.9 km/s, 9.6 ps, 2.7%; branch 3 at q = (1/7, −1/7, 0), ×2, 58 cm⁻¹, 5.3 km/s, 2.5 ps, 2.3%; branch 2 at q = (1/7, −1/7, 0), ×2, 29 cm⁻¹, 2.7 km/s, 9.7 ps, 2.3%; branch 3 at q = (1/7, −1/7, 1/7), ×2, 59 cm⁻¹, 4.9 km/s, 3.2 ps, 2.1%; branch 3 at q = (0, 1/7, −1/7), ×2, 44 cm⁻¹, 4.6 km/s, 3.2 ps, 2.0%; branch 3 at q = (1/7, 0, 0), ×2, 48 cm⁻¹, 5.1 km/s, 2.3 ps, 2.0%; branch 3 at q = (0, 0, 1/7), ×2, 36 cm⁻¹, 4.9 km/s, 3.2 ps, 1.9%. The modes nearest Γ also stand for the longer waves that the mesh misses, so their shares, and those of the lowest frequencies, depend on the mesh. The four-phonon rates are sampled at random, so the lifetime and share of a mode that is scattered mostly that way can be far off.", "It would be 29% higher without four-phonon scattering, the same with one isotope of each element, and the same by relaxation times. Tunnelling between modes gives 54% of it, or 0.83 W/(m K), which is left out of the shares of the heat above. Our own correction for the longest sound waves, which phono3py's mesh samples poorly, gives 7% of the conductivity. In grains of 100 nm, whose walls scatter every phonon, it is 1.47 W/(m K), or 96% as much. That includes 0.83 W/(m K) of tunnelling, which was calculated again with the walls' scattering added to the modes' widths. Of the heat in those grains, tunnelling aside, half is carried below 59 cm⁻¹ and nine tenths below 182, and the lowest three branches carry 80%. With tunnelling, the conductivity within such a grain is 1.62 W/(m K) along a, 1.47 along b and 1.12 along c. Tunnelling isn't calculated again for the mean values without four-phonon scattering and with one isotope of each element, but is held at 0.83 W/(m K).", "By the fitted force constants, the lowest optical mode at Γ is 84 cm⁻¹, with 47% of its kinetic energy on O (18% on O3 and 11% on O4), 41% on Se and 11% on Na; and the lowest mode of the waves that double the cell, at q = (0, 1/2, 1/2), is 49 cm⁻¹, moving the atoms mostly along a, with 39% of its kinetic energy on O (20% on O5 and 11% on O2), 38% on Se and 19% on Ni. A mode can be low because its atoms are heavy, so these shares needn't show which atom is held most loosely.", "At 600 K its phonons are strongly damped. Heat then also shifts their frequencies, which is left out, and can change the value by a third or more. The widths and the four-phonon share may be too high, and the conductivity too low, since the crystal has stiff bonds, with phonons up to 3460 cm⁻¹, and where such bonds swing, as in a molecular ion, this method can overstate four-phonon scattering. Hydrogen's zero-point motion is large, and its effect on the force constants is left out. In our test, r²SCAN gave LiH 1.5 times its measured conductivity, and NaH 3 times a pressed pellet's.", "A separate calculation of its harmonic spectrum, by frozen waves, found no imaginary mode at its own wavevectors."]}, "run_times": {"this_property": ["Drawing of randomly displaced supercells: 5 s on 4 vCPUs (AMD EPYC).", "r²SCAN+U single point, 74 runs (spin-polarised): from 15 s (114 atoms, 2 k-points) to 1.7 min (190 atoms, 6 k-points) on 16 vCPUs, summing to 53 min.", "PBEsol+U single point, 2 runs (38 atoms, spin-polarised): 11 s (30 k-points) and 27 s (112 k-points) on 16 vCPUs (AMD EPYC).", "PBEsol+U relaxation (38 atoms, 30 k-points, spin-polarised, 7 steps): 26 s on 16 vCPUs (AMD EPYC).", "PBEsol+U single point with band energies, 2 runs (38 atoms, 112 k-points, spin-polarised): 31 s (bands at 29 k-points) and 61 s (bands at 117 k-points) on 16 vCPUs (AMD EPYC).", "PBEsol+U DFPT permittivity and Born charges with their ground state (38 atoms, 24 k-points, further k-points of its own for the field's response, spin-polarised): 69 s on 16 vCPUs (AMD EPYC).", "phono3py and FourPhonon, phonon Boltzmann transport with three-phonon scattering and randomly sampled four-phonon processes, after a fit of force constants to given forces (19 atoms, 343 three-phonon q-points): 11 min on 16 vCPUs (AMD EPYC).", "Together these used 18 vCPU-hours."]}}